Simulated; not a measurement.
{"formula": "GaAl3O6", "space_group": "R-3", "property": "Seebeck coefficient against doping and temperature", "of": {"carriers": "holes"}, "method": {"name": "Boltzmann equation at a constant relaxation time, on r²SCAN's bands with spin–orbit coupling", "program": "The DFT code and BoltzTraP2 26.3.1", "known_error": "In our only tests with gaps over 1 eV in r²SCAN, on three oxides and TiCoSb, whose gaps reach 2.2 eV, it fell short of all 14 measured coefficients, typically by a third. Our checks add no k-points between the lines that a note describes, so a value can occasionally be off by several times what they show, above all where many bands cross near an edge, as in a supercell."}, "notes": ["Each mass is that of one parabolic band with as many holes and the same conductivity or Seebeck coefficient.", "The values without an axis are for grains of all orientations side by side.", "While one sign of carrier conducts, the coefficient depends on how the relaxation time changes with energy, and not on its length. The second set of values has scattering in proportion to the density of states, which in doped crystals missed measurements by more, nearly always falling short, and sometimes had the wrong sign.", "Doping only moves the Fermi level in the static crystal's bands, which is crude at 10²¹ per cm³. Phonon drag and polarons are left out, and whether the crystal can be so doped or so heated isn't calculated.", "The remaining notes are on the crystal's structure and ground state.", "The gap in r²SCAN is typically 20 to 30% too narrow, by our tests."], "caution": "Some of these results are doubtful; see the notes after them.", "structure": {"cell": {"a": 4.816, "c": 26.233}, "sites": [["Ga", "6c", 0, 0, 0.0722], ["Al", "6c", 0, 0, 0.1751], ["Al", "6c", 0, 0, 0.3246], ["Al", "6c", 0, 0, 0.4272], ["O", "18f", 0.0011, 0.3114, 0.1259], ["O", "18f", 0.0115, 0.7051, 0.3746]], "relaxed_in": "r²SCAN", "starting_structure": "an ordered model of a disordered alloy, made by putting other elements into a structure from the Materials Project or the Crystallography Open Database and relaxing it with the learned potential PET-OMat"}, "values": {"net_doping_per_cm3": [1e+18, 1e+19, 1e+20, 1e+21], "seebeck_coefficient_microvolt_per_K": {"300 K": [770, 572, 375, 190], "600 K": [843, 645, 446, 250], "900 K": [876, 677, 479, 280]}, "seebeck_coefficient_with_scattering_by_density_of_states_microvolt_per_K": {"300 K": [716, 517, 322, 146], "600 K": [810, 611, 413, 220], "900 K": [853, 654, 456, 260]}, "seebeck_coefficient_by_axis_microvolt_per_K": {"a": {"300 K": [763, 565, 368, 183], "600 K": [836, 638, 439, 243], "900 K": [873, 674, 476, 278]}, "c": {"300 K": [785, 587, 390, 202], "600 K": [855, 656, 458, 261], "900 K": [880, 682, 483, 284]}}, "conductivity_over_relaxation_time_1e18_per_ohm_m_s": {"300 K": [0.0083, 0.083, 0.82, 7.6], "600 K": [0.0065, 0.065, 0.64, 6.2], "900 K": [0.0052, 0.052, 0.52, 5.1]}, "conductivity_over_relaxation_time_by_axis_1e18_per_ohm_m_s": {"a": {"300 K": [0.0083, 0.082, 0.81, 7.3], "600 K": [0.006, 0.06, 0.6, 5.7], "900 K": [0.0048, 0.048, 0.47, 4.6]}, "c": {"300 K": [0.0085, 0.085, 0.84, 8.1], "600 K": [0.0073, 0.073, 0.73, 7.2], "900 K": [0.0062, 0.062, 0.62, 6.1]}}, "fermi_level_below_the_valence_band_top_eV": {"300 K": [-0.17, -0.11, -0.05, 0.02], "600 K": [-0.4, -0.28, -0.16, -0.03], "900 K": [-0.64, -0.47, -0.29, -0.1]}, "conductivity_mass_in_electron_masses": {"300 K": [3.4, 3.4, 3.4, 3.7], "600 K": [4.4, 4.4, 4.4, 4.5], "900 K": [5.4, 5.4, 5.4, 5.5]}, "seebeck_mass_in_electron_masses": {"300 K": [8.5, 8.6, 8.6, 8.8], "600 K": [7.5, 7.5, 7.5, 7.3], "900 K": [6.4, 6.4, 6.4, 6.3]}, "highest_power_factor_over_relaxation_time_1e10_W_per_m_K2_s": {"300 K": 27, "600 K": 39, "900 K": 40}, "doping_at_that_power_factor_per_cm3": {"300 K": 1e+21, "600 K": 1e+21, "900 K": 1e+21}, "seebeck_coefficient_at_that_power_factor_microvolt_per_K": {"300 K": 190, "600 K": 250, "900 K": 280}, "gap_of_these_bands_eV": 5.82}, "ground_state": {"method": "r²SCAN", "program": "dft", "energy_above_hull_meV_per_atom": 13, "magnetic_order": "none"}, "notes_on_the_results": {"notes": ["The bands have a gap of 5.82 eV, against a gap of 5.83 eV without spin–orbit coupling.", "Within 0.3 eV of their top, the valence bands have maxima at a point near k = (0.14, 0.14, 0.19) (6 valleys), at Γ (one valley, 0.06 eV lower), at Γ (one valley, 0.11 eV lower) and at the zone-boundary point k = (0, 0, 1.5) (one valley, shared by 2 bands, 0.16 eV lower). Here k is in the reciprocal axes of the conventional cell. Valleys with a barrier of under 15 meV between them count as one. Where two bands cross, the interpolation can make the crossing look like a valley.", "The sums count the calculated bands' states within 1.2 eV of the band edges, with BoltzTraP2's limit on the Fermi function's argument (fd._FD_XMAX) set to 60. For the second set, our script finds the mean squared velocity at each energy in bins of 0.005 meV, on up to eight randomly shifted k-meshes.", "BoltzTraP2 interpolated the bands from 562 k-points that symmetry leaves distinct, and misses further points near the edges by about 1 meV. The crystal's lattice planes lie up to 8.7 Å apart, so each k-point near a band edge was put on a line of 16 across the zone, at right angles to those planes. As a check, the sums were repeated with lines of half as many, and with a Fourier series that is smoother from one line to the next, each time with other random shifts. That changes the given tables of Seebeck coefficients and conductivities by 2% or less, with a coefficient's size taken as at least 86 μV/K and at most 500.", "The highest power factor is sought among the dopings of 10¹⁷ to 10²¹ per cm³ that give the coefficient the carriers' own sign, and leave the Fermi level within 0.5 eV of the gap. At 300, 600 and 900 K it is still rising at one of those limits."]}, "run_times": {"this_property": ["r²SCAN+SOC single point with band energies, 5 runs (20 atoms, 50 k-points): from 10 s (bands at 19 k-points) to 69 s (bands at 207 k-points) on 16 vCPUs, summing to 2.7 min.", "BoltzTraP2, band interpolation and Boltzmann transport, 3 runs (20 atoms, 13 bands): from 44 s (334 irreducible k-points) to 63 s (562 irreducible k-points) on 4 vCPUs (AMD EPYC), summing to 2.8 min.", "BoltzTraP2, band interpolation and search for valleys (20 atoms, 13 bands, 154 irreducible k-points): 5 s on 4 vCPUs (AMD EPYC).", "Together these used 55 vCPU-minutes."]}}